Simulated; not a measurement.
{"formula": "Ba2YCo2F11", "space_group": "P3_2", "property": "orbital make-up of the electronic states", "method": {"name": "r²SCAN+U (U = 2.3 eV on Co), with Löwdin's projections of the states", "program": "our DFT code", "known_error": "In our tests on eleven compounds of Cr to Ni, VASP's U, which acts on other orbitals than our DFT code's, gave the d states 1 to 9 points more of the valence edge, in one made the lowest empty state another band's, and moved the d states' centre up by up to 0.4 eV and the anion's p down by up to 0.6 in the five where those were compared, while another choice of orbitals often changes a share by 10 to 60% of itself."}, "notes": ["Our DFT code projects the states on free atoms' orbitals, made orthogonal by Löwdin's method, and our own script averages over energy, so counts and shares are approximate.", "A shell's centre is the mean energy of the middle 80% of its filled states, over all its element's atoms, and its marks are the means around their 10% and 90% points. Its count includes its share of the bonds, so a formally empty shell has one too.", "What a shell has below the lowest energy that is counted, as in the 2s bands of N, O and F, is left out, so its count can be short.", "Energies are from the valence-band top, and states are counted down to −12 eV, or −17 for Ba 5p. A shell may have gaps between its marks, so its centre is a mean and needn't be a level. Weight in a distant band can pull a mark far out, and the centre too.", "The U lowers the filled states of the shell that it acts on and raises the empty ones, so these figures depend on its size.", "The shares of the highest filled and the lowest empty state are means over any states that are degenerate with them. Those within 0.3 eV can differ, since a flatter band nearby can outweigh that state.", "The rest of the states lies in shells that aren't named, such as most elements' outer s, or in no orbital, as between the atoms. Most metals' empty p shells aren't projected on, so their neighbours' counts and shares take in part of that weight.", "The empty d shell of Ba is projected on for the shares, and not for the counts.", "The d shells of Ba and Y are wide enough to take in part of the neighbours' states, so their weight in the filled states can be too high.", "These states are calculated without spin–orbit coupling, which would split Ba 5p.", "The remaining notes are on the crystal's structure and ground state.", "In our tests on five chlorides and bromides, the gap in r²SCAN with a U was up to 1.5 eV too narrow. We have tested no fluoride, whose gap may be several eV too narrow.", "r²SCAN+U can choose the wrong magnetic order, or give one to a crystal that really has none."], "caution": "The crystal's structure or ground state is in some doubt; see the notes after the results.", "structure": {"cell": {"a": 7.786, "c": 13.29}, "sites": [["Ba", "3a", 0.0107, 0.1373, 0], ["Ba", "3a", 0.2164, 0.508, 0.5365], ["Y", "3a", 0.5596, 0.2173, 0.099], ["Co", "3a", 0.042, 0.7099, 0.0933], ["Co", "3a", 0.4193, 0.0537, 0.5888], ["F", "3a", -0.0193, 0.2482, 0.6982], ["F", "3a", -0.0005, 0.6442, 0.7288], ["F", "3a", 0.1022, 0.658, 0.2369], ["F", "3a", 0.157, 0.3091, 0.2058], ["F", "3a", 0.1436, 0.0655, 0.8202], ["F", "3a", 0.2555, 0.6596, 0.0529], ["F", "3a", 0.2898, 0.2154, 0.6239], ["F", "3a", 0.4027, 0.011, 0.2153], ["F", "3a", 0.5595, 0.496, 0.0704], ["F", "3a", 0.5049, 0.1132, 0.4369], ["F", "3a", 0.6213, 0.2935, 0.925]], "relaxed_in": "r²SCAN+U (U = 2.3 eV on Co)", "starting_structure": "a calculated one from the Materials Project"}, "values": {"filled_shells": {"Ba 5p": {"electrons_per_atom": 5.9, "centre_eV": -10.39, "lower_mark_eV": -10.5, "upper_mark_eV": -9.1}, "Y 4d": {"electrons_per_atom": 1.0, "centre_eV": -4.39, "lower_mark_eV": -5.5, "upper_mark_eV": -3.1}, "Co 3d": {"electrons_per_atom": 7.1, "centre_eV": -2.28, "lower_mark_eV": -5.3, "upper_mark_eV": -0.2}, "F 2p": {"electrons_per_atom": 5.7, "centre_eV": -3.51, "lower_mark_eV": -5.2, "upper_mark_eV": -2.2}}, "shares_within_0.3_eV_of_the_valence_band_top_percent": {"Co 3d": 83, "F 2p": 16, "the rest": 1}, "shares_within_0.3_eV_of_the_conduction_band_bottom_percent": {"Co 3d": 94, "F 2p": 4, "Ba 5d": 1, "the rest": 1}, "shares_of_the_highest_filled_state_percent": {"Co 3d": 83, "F 2p": 15, "the rest": 1}, "shares_of_the_lowest_empty_state_percent": {"Co 3d": 94, "F 2p": 4, "Ba 5d": 1, "the rest": 1}}, "ground_state": {"method": "r²SCAN+U", "program": "our DFT code", "energy_above_hull_meV_per_atom": 69, "magnetic_order": "ferrimagnetic"}, "notes_on_the_results": {"notes": ["The highest energy at which Ba 5p holds most of the states is −10.14 eV, and the next band begins 4.35 eV above that.", "The remaining notes are on the crystal's structure and ground state.", "The crystal's relaxation moved far from the starting structure.", "Its opposed Co moments are equal, as in an antiferromagnet, and it counts as ferrimagnetic only because no symmetry relates their sites.", "The electrons with a U may settle in several states, and this is the lowest that a search found in this cell."]}, "run_times": {"this_property": ["Our DFT code, r²SCAN+U single point with density of states, 2 runs (48 atoms, 48 k-points, 405-point k-mesh for the density of states, spin-polarised): 13 to 21 min each on 16 vCPUs (Intel Xeon).", "Of these, the runs added for the analysis of the shells (methods run: r²SCAN+U) used 5.6 vCPU-hours.", "Of these, the runs added for the analysis of the band edges (methods run: r²SCAN+U) used 3.6 vCPU-hours.", "A calculation may also rest on runs that weren't added for it."]}}